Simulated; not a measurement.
{"formula": "Sc3HfGeSi7", "space_group": "Pmm2", "property": "relaxed structure and formation energy", "method": {"name": "r²SCAN", "program": "dft", "known_error": "On alloys and other crystals with few anions or none in our tests, it missed measured formation enthalpies by 0.05 eV per atom and volumes by 1.5% on average. Its competing phases and elements may have used any of our builds. Put on one zero, their energies agreed within 0.13 meV per atom in nine of ten, but about one magnetic run in fifty ended in another state."}, "notes": ["A learned potential took the relaxation's first steps, and DFT finished it. No distortion of lower symmetry was looked for, except any that an order of spins or orbitals brings, so the crystal may be unstable against one.", "The values with spin–orbit coupling rest on a further run, with no atom moved. All the others leave it out.", "The hull is built from a list of measured and predicted phases of these elements, in the same method. Most of those were relaxed by a learned potential and then loosely by DFT, which in a few left the potential's cell as it was.", "In our tests the cohesive energies of 22 transition metals missed by 0.4 eV per atom on average, and a compound carries its elements' errors in proportion.", "The states at the Fermi level are averaged over about 0.1 eV.", "A label such as Sc1 counts that element's sites, in the structure's order.", "Our list of phases has no other structure of this formula, so none was compared."], "values": {"formation_energy_eV_per_atom": -0.53, "energy_above_hull_meV_per_atom": 52, "cohesive_energy_eV_per_atom": 5.11, "band_gap_eV": 0.0, "states_at_fermi_level_per_eV_per_atom": 0.29, "unenhanced_sommerfeld_coefficient_mJ_per_K2_per_mol_of_atoms": 0.69, "density_g_per_cm3": 4.8, "volume_Å3_per_atom": 16.8, "magnetic_order": "none", "formation_energy_with_spin_orbit_eV_per_atom": -0.53, "band_gap_with_spin_orbit_eV": 0.0, "states_at_fermi_level_with_spin_orbit_per_eV_per_atom": 0.29, "dimensions_of_bonding": 3, "is_polar": true, "nearest_neighbours_Å": {"Si–Si": 2.39, "Ge–Si": 2.42, "Sc–Si": 2.71, "Hf–Si": 2.72, "Sc–Ge": 2.75}, "neighbours": {"Sc1": "4 Ge at 2.75 Å, 6 Si (2 at 2.84, 2 at 2.85 and 2 at 3.05 Å) and 6 Sc (2 at 3.65, 2 at 3.67 and 2 at 3.73 Å)", "Sc2": "10 Si (4 at 2.71, 4 at 2.84 and 2 at 2.92 Å) and 2 Hf at 3.52 Å", "Sc3": "8 Si (4 at 2.72, 2 at 2.83 and 2 at 2.84 Å), 2 Ge at 2.97 Å and 6 Sc (2 at 3.65, 2 at 3.67 and 2 at 3.73 Å)", "Hf": "10 Si at 2.72 to 2.95 Å and 2 Sc at 3.52 Å", "Ge": "2 Si at 2.42 Å (99° apart) and 6 Sc (4 at 2.75 and 2 at 2.97 Å)", "Si1": "2 Si at 2.39 Å (100° apart), 4 Hf at 2.72 Å and 2 Sc at 2.92 Å", "Si2 and Si7": "4 Si at 2.61 Å and 4 Sc at 2.83 to 2.84 Å", "Si3 and Si5": "4 Si at 2.61 Å, 2 Hf at 2.81 to 2.82 Å and 2 Sc at 2.84 to 2.85 Å", "Si4": "2 Ge at 2.42 Å (99° apart) and 6 Sc (4 at 2.72 and 2 at 3.05 Å)", "Si6": "2 Si at 2.39 Å (100° apart), 4 Sc at 2.71 Å and 2 Hf at 2.95 Å"}, "shortest_distances_of_other_pairs_Å": {"Hf–Hf": 3.67, "Ge–Ge": 3.67}, "lowest_mixture_of_other_formulas": [{"formula": "ScSi", "space_group": "Cmcm", "share_of_atoms": 0.333, "formation_energy_eV_per_atom": -0.87, "structure_is_from": "the Materials Project"}, {"formula": "Si", "share_of_atoms": 0.333}, {"formula": "ScGe", "space_group": "Cmcm", "share_of_atoms": 0.167, "formation_energy_eV_per_atom": -0.895, "structure_is_from": "the Materials Project"}, {"formula": "HfSi", "space_group": "Pnma", "share_of_atoms": 0.167, "formation_energy_eV_per_atom": -0.857, "structure_is_from": "the Materials Project"}], "energy_above_that_mixture_meV_per_atom": 52}, "structure": {"cell": {"a": 3.668, "b": 3.727, "c": 14.749}, "sites": [["Sc", "1a", 0, 0, 0], ["Sc", "1b", 0, 0.5, 0.4938], ["Sc", "1c", 0.5, 0, 0.7859], ["Hf", "1d", 0.5, 0.5, 0.2902], ["Ge", "1d", 0.5, 0.5, 0.943], ["Si", "1a", 0, 0, 0.3417], ["Si", "1a", 0, 0, 0.6395], ["Si", "1b", 0, 0.5, 0.1462], ["Si", "1b", 0, 0.5, 0.8364], ["Si", "1c", 0.5, 0, 0.1471], ["Si", "1c", 0.5, 0, 0.4454], ["Si", "1d", 0.5, 0.5, 0.6407]], "relaxed_in": "r²SCAN", "before_relaxation": {"source": "a calculated one, made by putting other elements into a structure from the Materials Project or the Crystallography Open Database and relaxing it with the learned potential PET-OMat", "space_group": "Pmm2", "cell": {"a": 3.685, "b": 3.75, "c": 14.675}, "sites": [["Sc", "1a", 0, 0, 0], ["Sc", "1b", 0, 0.5, 0.4946], ["Sc", "1c", 0.5, 0, 0.7876], ["Hf", "1d", 0.5, 0.5, 0.2905], ["Ge", "1d", 0.5, 0.5, 0.9463], ["Si", "1a", 0, 0, 0.3404], ["Si", "1a", 0, 0, 0.6402], ["Si", "1b", 0, 0.5, 0.1459], ["Si", "1b", 0, 0.5, 0.835], ["Si", "1c", 0.5, 0, 0.1471], ["Si", "1c", 0.5, 0, 0.4472], ["Si", "1d", 0.5, 0.5, 0.6427]]}}, "notes_on_the_results": {"notes": ["The formation energy is relative to hcp Sc (ferromagnetic in r²SCAN, unlike the real metal; the moments lower that metal by about 40 meV per Sc atom), hcp Hf, diamond Ge and diamond Si.", "No lower state came from starting with parallel or opposed spins."]}, "run_times": {"relaxation_and_ground_state": ["r²SCAN single point, 14 runs: from 9 s (12 atoms, 160 k-points, light settings) to 3.8 min (24 atoms, 96 k-points, spin-polarised, light settings) on 4 vCPUs, summing to 11 min.", "r²SCAN relaxation (12 atoms, 196 k-points, 6 steps): 43 s on 4 vCPUs (Intel Xeon).", "r²SCAN relaxation (12 atoms, 462 k-points, 5 steps): 5 s on one H100 GPU.", "r²SCAN single point with band energies (12 atoms, 224 k-points, bands at 226 k-points): 48 s on 4 vCPUs (Intel Xeon 6975P-C).", "r²SCAN single point with density of states (12 atoms, 98 k-points, 784-point k-mesh for the density of states): 94 s on 4 vCPUs (AMD EPYC 7R43).", "r²SCAN+SOC single point with density of states (12 atoms, 98 k-points, 784-point k-mesh for the density of states): 2.9 min on 4 vCPUs (Intel Xeon Platinum 8488C).", "Together these used 69 vCPU-minutes and 5 s of an H100."]}}